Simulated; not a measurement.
{"formula": "Ti2Ni2SnSb", "space_group": "R3m", "property": "Bader charges", "method": {"name": "r²SCAN, with Bader's analysis of the density", "program": "our DFT code", "known_error": "In our tests on over 100 crystals, our DFT code's and VASP's mean charges of an element differed by 0.01 e in the median, and by about 0.3 e at most, in perchlorates, where our DFT code's match a calculation with all the electrons."}, "notes": ["Sites are numbered by element in the order of the structure's list, and are given only where an element's atoms differ by 0.05 e or more.", "A Bader charge is not an oxidation state: in a salt it's usually smaller, and in an alloy it also counts how the atoms share the space.", "Our own script averages the atoms' charges, and gives any maximum of the density on a bond between two like atoms of a non-metal or metalloid to those atoms.", "Electrons between the atoms, as in an electride, count as an atom's unless the density has a maximum there.", "The values leave out spin–orbit coupling."], "values": {"mean_charges_e": {"Ti": 1.38, "Ni": -1.0, "Sn": -0.3, "Sb": -0.47}, "charges_of_unlike_sites_e": {"Ni1": -1.07, "Ni2": -0.92}, "mean_basin_volumes_Å3": {"Ti": 11.2, "Ni": 16.1, "Sn": 23.3, "Sb": 25.0}}, "structure": {"cell": {"a": 4.177, "c": 20.449}, "sites": [["Ti", "3a", 0, 0, 0], ["Ti", "3a", 0, 0, 0.4969], ["Ni", "3a", 0, 0, 0.1243], ["Ni", "3a", 0, 0, 0.6223], ["Sn", "3a", 0, 0, 0.7484], ["Sb", "3a", 0, 0, 0.2483]], "relaxed_in": "r²SCAN", "starting_structure": "a calculated one, made by putting other elements into a structure from the Materials Project or the Crystallography Open Database and relaxing it with the learned potential PET-OMat"}, "ground_state": {"method": "r²SCAN", "program": "our DFT code", "energy_above_hull_meV_per_atom": 13, "magnetic_order": "none"}, "run_times": {"this_property": ["Our DFT code, r²SCAN single point with Bader charges (6 atoms, 864 k-points): 27 s on 4 vCPUs (AMD EPYC)."]}}